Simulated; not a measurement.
{"formula": "Ba2ReO5(OH)", "space_group": "Cm", "property": "effective masses", "method": {"name": "r²SCAN without spin–orbit coupling or phonons, as the bare bands' conductivity masses, averaged over each edge's carriers at 300 K", "program": "The DFT code and BoltzTraP2 26.3.1", "known_error": "We have no test on bands as narrow as its holes', whose masses depend strongly on the functional, and whose real carriers often hop as small polarons, while in our tests the electrons' masses of 12 semiconductors were 8% off HSE06's."}, "notes": ["A carrier's mass is the harmonic mean over directions.", "The distance to the next band is the least at one k-point, among the states within 0.1 eV of the edge.", "Spin–orbit coupling on its heavy atoms can change the masses markedly.", "Coordinates of k are in the reciprocal axes of the conventional cell.", "The remaining notes are on the crystal's structure and ground state.", "The gap in r²SCAN is typically 20 to 30% too narrow, by our tests."], "structure": {"cell": {"a": 8.04, "b": 8.718, "c": 5.599, "beta": 131.96}, "sites": [["Ba", "4b", 0, 0.2391, 0], ["Re", "2a", 0.4991, 0, 0.4942], ["O", "2a", 0.1814, 0, 0.4023], ["O", "2a", 0.2842, 0, 0.049], ["O", "2a", 0.6287, 0, 0.9136], ["O", "2a", 0.7441, 0, 0.552], ["O", "4b", 0.4669, 0.2115, 0.482], ["H", "2a", 0.1749, 0, 0.5687]], "relaxed_in": "r²SCAN", "starting_structure": "a calculated one from the Alexandria database"}, "values": {"electron_mass_mₑ": 1.8, "electron_masses_by_direction_mₑ": {"along b": 1.6, "at 12° from c": 1.9, "at 12° from the normal to the bc plane": 2.1}, "electron_density_of_states_mass_mₑ": 1.7, "effective_density_of_conduction_states_at_300_K_per_cm3": 5.7e+19, "conduction_bottom_at": "zone-boundary point k = (1, 0, −0.5)", "distance_to_the_next_conduction_band_eV": 0.39, "hole_mass_mₑ": 4.9, "hole_masses_by_direction_mₑ": {"along b": 3.5, "at 2° from the normal to the ab plane": 3.7, "at 2° from a": 20}, "hole_density_of_states_mass_mₑ": 5.2, "effective_density_of_valence_states_at_300_K_per_cm3": 2.9e+20, "valence_top_at": "Γ", "distance_to_the_next_valence_band_eV": 0.16}, "ground_state": {"method": "r²SCAN", "program": "dft", "energy_above_hull_meV_per_atom": 0, "magnetic_order": "none"}, "run_times": {"this_property": ["r²SCAN single point with band energies, 2 runs (10 atoms, 4×4×4 k-mesh): 16 s (bands at 41 k-points) and 28 s (bands at 109 k-points) on 4 vCPUs (Intel Xeon).", "r²SCAN single point with band energies, 3 runs (10 atoms, 4×4×4 k-mesh): from 15 s to 22 s (both of those: bands at 320 k-points) on 16 vCPUs (Intel Xeon), summing to 54 s.", "BoltzTraP2, band interpolation and Boltzmann transport (10 atoms, 5 bands, 415 irreducible k-points): 8 s on 4 vCPUs (AMD EPYC).", "Together these used 18 vCPU-minutes."]}}